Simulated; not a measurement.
{"formula": "BaBiO3", "space_group": "P2_1/c", "property": "surface energy and band edges", "of": {"face": "(0 0 1)", "terminations": ["O, with 2 Ba at 0.09 Å beneath it as cut", "2 O, with 2 Bi at 0.34 Å beneath it as cut"]}, "method": {"name": "r²SCAN on a slab, with HSE06 for the band edges that are marked so", "program": "dft", "known_error": "In our tests on ten faces, ionisation energies were on average 0.4 eV off in HSE06 and 0.8 in r²SCAN, and up to 1.1 and 1.7 too low (MgO), and seven faces' affinities 0.3 and 0.4 eV off on average, and up to 0.9 and 1.2; the surface energy is untested."}, "notes": ["The band edges given are the crystal's own.", "The surface stress is rough: in our test on one face of a metal, it went from 0.8 to 1.9 N/m with the mesh and the thickness.", "The slab's two sides differ, so its energy and stress are their means, and any pair of numbers is in the order of the terminations.", "The slab is bare and stoichiometric. A learned potential (PET-OMat) chose its cut and starting positions, from which r²SCAN relaxed it, with its middle held. A reconstruction may have been missed."], "caution": "Some of these results are doubtful; see the notes after them.", "values": {"mean_surface_energy_J_per_m2": 0.78, "ionisation_energy_eV": [2.65, 4.67], "electron_affinity_eV": [2.34, 4.36], "ionisation_energy_hse06_eV": [2.96, 4.69], "electron_affinity_hse06_eV": [2.26, 3.99], "work_function_eV": [2.54, 4.57], "mean_tensile_surface_stress_averaged_over_directions_N_per_m": 1.1, "outer_atoms_move_out_from_slab_middle_A": [{"O": -0.04}, {"O": -0.46}]}, "structure": {"cell": {"a": 6.2, "b": 6.154, "c": 10.645, "beta": 125.31}, "sites": [["Ba", "4e", 0.243, 0.0103, 0.7491], ["Bi", "2a", 0, 0, 0], ["Bi", "2d", 0.5, 0, 0.5], ["O", "4e", 0.1871, 0.2455, 0.461], ["O", "4e", 0.2127, 0.7295, 0.4616], ["O", "4e", 0.3103, 0.0071, 0.2395]], "relaxed_in": "r²SCAN", "starting_structure": "a measured one from the Crystallography Open Database", "slab": {"atoms": 60, "thickness_A": 26.1, "surface_cell": {"a": 6.2, "b": 6.15, "gamma": 90.0}}}, "ground_state": {"method": "r²SCAN", "program": "dft", "energy_above_hull_meV_per_atom": 0, "magnetic_order": "none"}, "notes_on_the_results": {"notes": ["The slab has no gap, because its faces have states of their own or charge passes between them. Moments or a larger reconstruction could open a gap and lower the energy.", "HSE06 was run on a mesh that is coarse for a slab with no gap, so its band edges are less sure.", "The cut breaks 15.7 Ba–O (2.77 to 3.27 Å) and 5.2 Bi–O (2.13 to 2.30 Å) bonds per nm², besides 5.2 Ba–O (3.42 to 3.47 Å) contacts, for the two new faces together.", "The values leave out spin–orbit coupling, which takes the crystal's gap from 0.31 to 0.23 eV, and can move both band edges.", "The remaining notes are on the crystal's structure and ground state.", "In r²SCAN, a gap as narrow as this crystal's is often half the real one, or less."]}, "run_times": {"this_property": ["The learned potential PET-OMat, first guess at the structure, which DFT may not use (20 atoms): 18 s on 4 vCPUs (AMD EPYC).", "The learned potential PET-OMat, screening and relaxations of candidate slabs, 3 runs (at most 128 atoms): from 69 s (1 face) to 12 min (14 faces) on 16 vCPUs, summing to 15 min.", "r²SCAN relaxation in a fixed cell, 8 runs (cell with vacuum): from 60 s (40 atoms, 16 k-points, 8 steps) to 3.6 min (60 atoms, 36 k-points, 7 steps) on 16 vCPUs, summing to 14 min.", "r²SCAN single point, 14 runs: from 9 s (20 atoms, 100 k-points) to 3.3 min (60 atoms, 81 k-points, cell with vacuum) on 16 vCPUs (AMD EPYC), summing to 15 min.", "r²SCAN single point (40 atoms, 6 k-points, cell with vacuum): 40 s on 4 vCPUs (AMD EPYC).", "r²SCAN single point with band energies, 2 runs (cell with vacuum): 1.9 min (60 atoms, 20 k-points, bands at 16 k-points) and 2.8 min (120 atoms, 12 k-points, bands at 17 k-points) on 16 vCPUs.", "r²SCAN single point with band energies, 2 runs (20 atoms, bands at 1 k-point): 16 s (48 k-points) and 21 s (75 k-points) on 4 vCPUs (AMD EPYC).", "HSE06 single point with band energies (20 atoms, 48 k-points, bands at 7 k-points): 49 s on 16 vCPUs (AMD EPYC).", "HSE06 single point (80 atoms, 4 k-points, cell with vacuum): 2.6 h on 32 vCPUs (AMD EPYC).", "HSE06 single point, 2 runs (40 atoms, cell with vacuum): 23 min (6 k-points) and 36 min (16 k-points) on 16 vCPUs (AMD EPYC).", "Together these used 111 vCPU-hours.", "These runs were for 4 cuts of its faces together."]}}